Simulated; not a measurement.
{"formula": "NaTl2RhF6", "space_group": "Fm-3m", "property": "lattice thermal conductivity", "of": {"temperature_K": 300}, "method": {"name": "the phonons' Boltzmann equation with three-phonon, four-phonon and isotope scattering, and wave-like tunnelling between branches, on forces from r²SCAN", "program": "The DFT code, phono3py 4.13 and FourPhonon 1.3, with our own scripts for the force constants", "known_error": "In our tests near 300 K, some in PBEsol, crystals that were too anharmonic for this method or had imaginary modes came out at 0.3 to 4 times the measured value."}, "notes": ["Wavevectors q are in the reciprocal axes of the conventional cell.", "The vibrations are calculated without spin–orbit coupling, which can shift them with such heavy atoms.", "The remaining notes are on the crystal's structure and ground state.", "In our tests on compounds of Rh, Ir, Pd, Pt or Au with oxygen or a halogen, the gap in r²SCAN was typically 30 to 50% narrower than HSE06's, which may itself be too wide.", "With spin–orbit coupling a gap in r²SCAN is usually too narrow, so it needn't be nearer the real one than the gap without."], "caution": "Some of these results are doubtful; see the notes after them.", "values": {"conductivity_W_per_m_K": null}, "structure": {"cell": {"a": 8.484}, "sites": [["Na", "4a", 0, 0, 0], ["Tl", "8c", 0.25, 0.25, 0.25], ["Rh", "4b", 0.5, 0.5, 0.5], ["F", "24e", 0.2657, 0, 0]], "relaxed_in": "r²SCAN", "starting_structure": "a measured one from the Crystallography Open Database"}, "ground_state": {"method": "r²SCAN", "program": "dft", "energy_above_hull_meV_per_atom": 0, "magnetic_order": "none"}, "notes_on_the_results": {"notes": ["The conductivity isn't settled, since at 300 K the calculated widths of its phonons are on average 11.8% of their frequencies, and we trust this perturbation theory only up to 8%. Without four-phonon scattering, whose calculated rates are unsure once they are so high, the mean width would be 3.4%. The fitted force constants give no imaginary phonon.", "The solution itself came to 0.72 W/(m K), as a mean over directions. That and the figures below may be far off, and count as no values. In our tests, crystals that were too anharmonic mostly came out at 0.4 to 0.9 times their measured conductivities, but CuI at 4 times. The force constants were fitted to the forces in 52 randomly displaced supercells, with Born charges found by perturbation theory with r²SCAN.", "The heat capacity is 2.41 MJ/(m³ K). In displacements as large as classical thermal motion's, the cubic forces are 19% of the harmonic ones. The strongest bonds set that figure, which says little of a loosely held atom. Over all the modes, most of which carry little heat, the phonons' widths are on average 11.8% of their frequencies, and would be 3.4% without four-phonon scattering. Four-phonon collisions make 39% of the scattering of those that carry the heat.", "Half of the heat is carried by phonons below 36 cm⁻¹, and nine tenths below 223, in a spectrum that reaches 546 and whose widest gap runs from 283 to 491. Half is carried by free paths of over 1.8 nm, in modes that hold 1.7% of the heat capacity. Half is carried by phonons that are faster than 1.5 km/s, and half by those that live longer than 1.8 ps. These medians follow whichever modes still carry the heat, so more scattering can raise them.", "By frequency, in steps of 50 cm⁻¹ from zero, the shares of the heat are 57, 13, 4, 10, 9 and 4%, with 2% above 300. By branch, counted from the lowest at each wavevector, the first 6 carry 16, 19, 21, 1, 1 and 5%, and the other 24 together 37%.", "These are the 8 modes with the largest shares of the heat on this mesh of 729 wavevectors, each with its number of equivalent wavevectors, its frequency, speed and lifetime, and their joint share: branch 3 at q = (1/9, 1/9, 1/9), ×8, 24 cm⁻¹, 3.0 km/s, 11 ps, 11.3%; branch 1 at q = (1/9, 1/9, 1/9), ×8, 14 cm⁻¹, 1.7 km/s, 18 ps, 5.9%; branch 2 at q = (1/9, 1/9, 1/9), ×8, 14 cm⁻¹, 1.7 km/s, 18 ps, 5.9%; branch 3 at q = (2/9, 0, 0), ×6, 30 cm⁻¹, 3.0 km/s, 7.3 ps, 5.1%; branch 2 at q = (1/3, 1/9, 1/9), ×24, 23 cm⁻¹, 1.4 km/s, 6.6 ps, 3.1%; branch 2 at q = (2/9, 2/9, 0), ×12, 23 cm⁻¹, 1.5 km/s, 8.5 ps, 2.5%; branch 1 at q = (1/3, 1/9, 1/9), ×24, 22 cm⁻¹, 1.3 km/s, 5.9 ps, 2.4%; branch 3 at q = (2/9, 2/9, 0), ×12, 38 cm⁻¹, 2.4 km/s, 2.5 ps, 1.9%. The modes nearest Γ also stand for the longer waves that the mesh misses, so their shares, and those of the lowest frequencies, depend on the mesh. The four-phonon rates are sampled at random, so the lifetime and share of a mode that is scattered mostly that way can be far off.", "It would be 74% higher without four-phonon scattering, the same with one isotope of each element, and the same by relaxation times, which treat every collision as resisting the flow. Tunnelling between modes gives 34% of it, or 0.24 W/(m K), which is left out of the shares of the heat above. Our own correction for the longest sound waves, which phono3py's mesh samples poorly, gives 10% of the conductivity. In grains of 100 nm, whose walls scatter every phonon, it is 0.67 W/(m K), or 93% as much. Of the heat in those grains, tunnelling aside, half is carried below 43 cm⁻¹ and nine tenths below 228, and the lowest three branches carry 51%. Tunnelling isn't calculated again for the mean values without four-phonon scattering, with one isotope of each element and in grains, but is held at 0.24 W/(m K).", "By the fitted force constants, the lowest optical mode at Γ is 47 cm⁻¹, with 100% of its kinetic energy on Tl; and the lowest mode of the waves that double the cell, at X, is 33 cm⁻¹, moving the atoms mostly along the wavevector, with 100% of its kinetic energy on Tl. Under 40 cm⁻¹ the fit can be off by tens of cm⁻¹, and can hide a weak instability.", "At 300 K its phonons are strongly damped. Heat then also shifts their frequencies, which is left out, and can change the value by a third or more.", "A separate calculation of its harmonic spectrum, by frozen waves, found no imaginary mode at its own wavevectors."]}, "run_times": {"this_property": ["Drawing of randomly displaced supercells: 1 s on 4 vCPUs (Intel Xeon).", "r²SCAN single point, 46 runs: from 9 s (30 atoms, 4 k-points) to 23 s (50 atoms, 4 k-points) on 4 vCPUs (AMD EPYC), summing to 13 min.", "r²SCAN single point, 10 runs (50 atoms): from 8 s (2×2×2 k-mesh) to 16 s (12 k-points) on 16 vCPUs (AMD EPYC), summing to 1.8 min.", "r²SCAN DFPT permittivity and Born charges with their ground state (10 atoms, 5×5×5 k-mesh, further k-points of its own for the field's response): 17 s on 4 vCPUs (AMD EPYC).", "phono3py and FourPhonon, phonon Boltzmann transport with three-phonon scattering and randomly sampled four-phonon processes, after a fit of force constants to given forces (10 atoms, 729 three-phonon q-points): 7.6 min on 16 vCPUs (AMD EPYC).", "Together these used 3.4 vCPU-hours."]}}